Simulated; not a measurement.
{"material": "amorphous Hf₀.₆Zn₀.₄O₀.₉₇N₀.₄₂ on Si", "family": "amorphous insulators on silicon, germanium and other cubic channels", "design": {"channel": "Si", "host": "Hf", "guest": "Zn", "share": 0.4, "nitrogen": 0.3}, "what": "band alignment of amorphous Hf₀.₆Zn₀.₄O₀.₉₇N₀.₄₂ and Si(001), as the mean of 10 stacks", "method": "A stack is periodic, with two abrupt interfaces on Si(001), and has no native oxide, interlayer, hydrogen or fixed charge. The insulator has just enough extra anions to take the electrons of the faces' cut bonds. The insulator was melted and quenched between the faces by the learned potential PET-MAD, with every mass set to 25 u, under restraints that keep the channel whole, its back bonds free of anions, the anions apart and the film unpolarised. Then r²SCAN relaxed it for up to about eight steps at one k-point, with the channel's inner planes held, and lined up the two sides by the potentials at their atoms. The insulator's edges are medians over 6 cells of the glass alone, which PET-MAD quenched and r²SCAN relaxed. They are from PBE0 with 1/ε∞ of exact exchange, in one snapshot of PET-MAD's zero-point and 300 K vibrations. The channel's edges are HSE06's at r²SCAN's lattice, with the valence edge raised as spin–orbit coupling raises r²SCAN's. The code is our DFT code, but for the channel's lattice and spin–orbit shift and the glass's ε∞, which are VASP's. The optical permittivity is from r²SCAN in VASP.", "check_against_measurements": {"summary": "This method failed its check, against internal photoemission from one group on 12 channels and photoemission from seven groups on silicon. Between channels, a change in the insulator's conduction edge over the channel's valence edge was 0.68 eV off (root mean square), where 0.5 was allowed and predicting no change gives 0.70. A change of insulator was 0.69 eV off for electrons, against 0.64, and 0.87 for holes, against 0.92. Without silica, both were about twice as far off as predicting no change. Against internal photoemission, the conduction edges of insulators other than silica lay 0.5 eV too low on silicon, on average, and 0.5 eV too high on germanium. Barriers for holes were 0.7 eV too high on average, and Al₂O₃'s and HfO₂'s on silicon 0.9 to 2.3 eV too high. Nine of the alloy channels weren't compared, SiGe among them. The channel's gap, which the barrier for electrons subtracts, is unchecked, as are the density, the permittivity and the bonds.", "properties": {}}, "caveats": ["The potential feels no long-range field, and it sets where the ions near the interface end up, and so the interface's dipole. Melting eight pairs again in r²SCAN moved their mean barriers by up to 0.7 eV, and the standard errors leave that out.", "A stack has a gap if r²SCAN gives it over 0.3 eV at its one k-point. The others are averaged in, and the mean is unsound if they are the majority.", "By our own rule, a cell is partly crystallised if its cations' strongest Bragg peak is over half a perfect crystal's. Glassy ones have 0.15 to 0.4 of it, and some lie between.", "The hybrid's gaps of these glasses can miss those of real films by about 2 eV either way. Silica's is 9.9 eV against a measured 8.9 (Afanas'ev and Stesmans, 2000)."], "against_photoemission": "This very pair wasn't compared. In the check's HfO₂ on Si, the insulator's conduction edge over the channel's valence edge is 0.65 eV below the median of 3 series of measurements (whose values span 0.1 eV), and the barrier for holes is 1.12 eV above the median of 6 series of measurements (whose values span 0.6 eV). In the check's Hf₀.₇Si₀.₃O₂ on Si, the insulator's conduction edge over the channel's valence edge is 0.37 eV below the median of 2 series of measurements (whose values span 0.5 eV), and the barrier for holes is 1.20 eV above the median of 2 series of measurements (whose values span 0.6 eV). In the check's Hf₀.₉Si₀.₁O₂ on Si, the insulator's conduction edge over the channel's valence edge is 0.25 eV below one group's measured value, and the barrier for holes is 0.63 eV above one group's measured value. Nitrogen moves the valence edge, and this design may miss by another amount.", "percent_of_stacks_with_a_gap": 60.0, "channel_gap_ev": 1.117, "values": {"electron_barrier_ev": 0.796, "hole_barrier_ev": 1.948, "insulator_gap_ev": 3.861, "density_g_cm3": 8.215, "optical_permittivity": 4.793}, "standard_errors_of_sampling": {"electron_barrier_ev": 0.118, "hole_barrier_ev": 0.123, "insulator_gap_ev": 0.069, "density_g_cm3": 0.047, "optical_permittivity": 0.035}, "standard_deviation_between_stacks_ev": 0.341, "with_the_glass_edges_from": {"r2scan": {"electron_barrier_ev": 0.36, "hole_barrier_ev": 1.289}, "hse06": {"electron_barrier_ev": 0.671, "hole_barrier_ev": 1.866}, "dielectric_dependent_pbe0_at_rest": {"electron_barrier_ev": 0.891, "hole_barrier_ev": 2.053}}, "partly_crystallised_but_counted_with_the_rest": {"stacks": "0 of 10", "cells_of_the_glass": "0 of 6"}, "definitions": "The barrier for holes is the channel's valence edge less the insulator's, and that for electrons is the insulator's conduction edge less the channel's. By our own rule, the glass's valence edge passes over one filled level for every 20 anions, which in oxides usually puts it 0.2 to 0.7 eV under the highest, and with nitrogen can put it further. Its conduction edge passes over up to as many empty levels that are spread over fewer than ten atoms.", "run_times": ["r²SCAN and HSE06 on the channel's crystal in our DFT code (8 atoms): 26 s on 16 vCPUs (Intel Xeon).", "melt, quench and vibrations of the glass with PET-MAD, 6 runs (115 atoms): 2,425 to 2,630 s each on 4 vCPUs (AMD EPYC).", "r²SCAN relaxation of the glass in our DFT code, 6 runs (115 atoms): 299 to 652 s each on 16 vCPUs (AMD EPYC, Intel Xeon).", "levels of the glass in our DFT code, once with HSE06 and twice with dielectric-dependent PBE0, 6 runs (115 atoms): 598 to 2,088 s each on 16 vCPUs (AMD EPYC, Intel Xeon).", "melt and quench of the insulator on the channel with PET-MAD, 10 runs (229 atoms): 528 to 1,390 s each on 16 vCPUs (AMD EPYC, Intel Xeon).", "r²SCAN relaxation of the stack in our DFT code, 10 runs (229 atoms): 184 to 527 s each on 16 vCPUs (AMD EPYC, Intel Xeon)."]}